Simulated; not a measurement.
{"formula": "Nb2W3Mo2", "space_group": "R-3m", "property": "electron–phonon coupling and superconductivity", "method": {"name": "Harmonic phonons and their coupling to the electrons by linear response in PBEsol, with spin–orbit coupling, and then the isotropic Eliashberg equations, with an assumed μ* of 0.13, the conventional value (arXiv:cond-mat/9604124), which we take at the phonons' root mean square energy", "program": "dft", "known_error": "In our tests on 11 heavy superconductors it gave 0.4 to 3.4 times the measured transition temperatures, and typically 0.8 times."}, "notes": ["The mesh of phonons stands for a supercell 12 Å wide. The electrons' smearing of 0.4 eV, with which the phonons were calculated, can hide a weak charge-density wave. For the sums over the Fermi surface, the phonons and their coupling were interpolated onto a much denser mesh.", "A transition temperature of zero means that none was found down to 0.1 K.", "It's in PBEsol since we don't run r²SCAN's linear response with spin–orbit coupling."], "caution": "Some of these results are doubtful; see the notes after them.", "structure": {"cell": {"a": 4.517, "c": 19.381}, "sites": [["Nb", "6c", 0, 0, 0.4268], ["W", "3a", 0, 0, 0], ["W", "6c", 0, 0, 0.1441], ["Mo", "6c", 0, 0, 0.2853]], "relaxed_in": "r²SCAN", "starting_structure": "a calculated one from the Alexandria database"}, "values": {"electron_phonon_coupling_lambda": 0.23, "lambda_by_the_element_that_moves": {"Nb": 0.06, "W": 0.1, "Mo": 0.06}, "three_lowest_branches_share_of_lambda_percent": 17, "most_strongly_coupled_share_of_the_zone_that_gives_half_of_lambda_percent": 46, "superconducting_temperature_K": 0.0, "superconducting_temperature_at_other_mu_star_K": {"0.10": 0, "0.16": 0}, "superconducting_temperature_anisotropic_K": 0.0, "sommerfeld_coefficient_with_phonon_enhancement_mJ_per_K2_per_mol_of_formula_units": 9.1, "states_of_both_spins_at_fermi_level_per_eV_per_atom": 0.45, "plasma_energy_eV": 6.6, "root_mean_square_fermi_speed_1e6_m_per_s": 0.77, "coupling_weighted_logarithmic_mean_phonon_energy_meV": 21, "coupling_weighted_root_mean_square_phonon_energy_meV": 23, "lambda_times_mean_square_phonon_energy_meV2": 120, "phonon_energy_below_which_half_of_lambda_lies_meV": 22, "highest_phonon_energy_meV": 33}, "ground_state": {"method": "r²SCAN", "program": "dft", "energy_above_hull_meV_per_atom": 1, "magnetic_order": "none"}, "notes_on_the_results": {"notes": ["The values aren't for the structure given, but for the one to which it relaxes again in PBEsol without spin–orbit coupling, where its volume is 1.9% smaller.", "With an eighth of the points on the mesh for the Fermi surface, λ comes out 1% higher. The full mesh's density of states is within 3% of the converged one. The phonons' own mesh wasn't refined. At q = (0, 0, 1.5) and q = (0.5, 0, 0.5) in the reciprocal axes of the cell that is given, where a distortion would double the primitive cell, the phonons are merely interpolated, so an instability there could be missed."]}, "run_times": {"this_property": ["PBEsol single point, 2 runs (7 atoms): 6 s (108 k-points) and 18 s (864 k-points) on 4 vCPUs (Intel Xeon).", "PBEsol relaxation (7 atoms, 320 k-points, 6 steps): 15 s on 4 vCPUs (Intel Xeon).", "PBEsol+SOC DFPT electron–phonon coupling with its ground state, Boltzmann resistivity and Eliashberg equations (7 atoms, 432 k-points, 16-point q-mesh, 8,192-point fine k- and q-mesh): 33 min on 60 vCPUs (Intel Xeon).", "Together these used 33 vCPU-hours."]}}